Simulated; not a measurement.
{"formula": "BaMgP", "space_group": "P4/nmm", "property": "one free layer's structure and bands, and the energy to peel it off the crystal", "method": {"name": "r²SCAN+rVV10", "program": "dft", "known_error": "In our tests its exfoliation energies lay within the wide scatter of measurements for three crystals and 35% under the one measurement for a fourth, and of gapless layers only graphene has been compared, whose work function it put 0.3 eV too low."}, "notes": ["The layer's values leave out spin–orbit coupling.", "The layer was relaxed with about 14 Å of vacuum between its images, keeping its symmetry, and wasn't tested for distortions or unstable vibrations. Its cell is converged to about 0.3% by its stress, with any steps made between relaxations in fixed cells.", "The space group and the ground state are the bulk crystal's, as are the sizes of the errors in the later notes, though their warnings about the method hold for the layer too."], "caution": "Some of these results are doubtful; see the notes after them.", "structure": {"free_layer": {"layer_group_in_its_standard_setting": "p4/nmm", "cell": {"a": 4.222, "b": 4.222, "gamma": 90.0}, "columns": ["element", "x", "y", "height_Å"], "atoms": [["Ba", 0.5, 0.5, -3.07], ["Ba", 0.0, 0.0, 3.07], ["Mg", 0.0, 0.5, 0.0], ["Mg", 0.5, 0.0, 0.0], ["P", 0.0, 0.0, -1.512], ["P", 0.5, 0.5, 1.512]], "relaxed_in": "r²SCAN+rVV10"}, "bulk_crystal": {"origin_choice": 2, "cell": {"a": 4.24, "c": 10.291}, "sites": [["Ba", "2c", 0.25, 0.25, 0.3063], ["Mg", "2a", 0.75, 0.25, 0], ["P", "2c", 0.25, 0.25, 0.8552]], "relaxed_in": "r²SCAN+rVV10", "starting_structure": "a calculated one from the Alexandria database"}}, "values": {"exfoliation_energy_meV_per_Å2": 63.9, "exfoliation_energy_meV_per_atom": 191, "layer_band_gap_eV": 0.0, "layer_states_at_fermi_level_per_eV_per_atom": 1.09, "layer_work_function_eV": 3.23, "layer_magnetic_order": "none", "layer_thickness_between_outermost_nuclei_Å": 6.14, "layer_strain_when_freed_percent": -0.4, "layer_spacing_in_the_crystal_Å": 10.29, "shortest_contact_between_layers_Å": 4.99}, "ground_state": {"method": "r²SCAN+rVV10", "program": "dft", "energy_above_hull_meV_per_atom": 96, "magnetic_order": "none"}, "notes_on_the_results": {"notes": ["Those differ slightly, which adds to the error of any difference between the runs, and can by itself fail a check.", "The shortest contact between the crystal's layers is Ba–Ba, which may be partly a chemical bond, unlike those in the van der Waals crystals of our tests."]}, "run_times": {"this_property": ["r²SCAN+rVV10 single point, 2 runs (6 atoms, 1,183 k-points): 9 to 15 s each on 16 vCPUs (Intel Xeon).", "r²SCAN+rVV10 single point, 2 runs (6 atoms, 169 k-points, cell with vacuum): 24 to 25 s each on 4 vCPUs (Intel Xeon).", "r²SCAN+rVV10 relaxation in a fixed cell, 3 runs (6 atoms, 169 k-points, cell with vacuum): from 21 s to 39 s (both of those: 3 steps) on 16 vCPUs (Intel Xeon), summing to 83 s.", "r²SCAN+rVV10 single point with band energies (6 atoms, 169 k-points, bands at 77 k-points, cell with vacuum): 15 s on 16 vCPUs (Intel Xeon).", "Together these used 36 vCPU-minutes."]}}